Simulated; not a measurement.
{"formula": "CuCdCr4O8", "space_group": "I-4m2", "property": "refractive index and optical absorption", "method": {"name": "r²SCAN+U by independent particles, moved to HSE06's gap, without excitons, local fields, phonons or spin–orbit coupling", "program": "dft", "known_error": "We have no test on magnets, and in our tests on 54 other crystals with direct gaps over 1.2 eV, it missed the refractive index measured below the gap by 3% on average."}, "notes": ["HSE06 can hold up moments and open a false gap in a compound that is really a metal, as many with one d electron or a mixed valence are.", "The onsets share the error of HSE06's gap. In our tests on 44 magnetic insulators of 3d metals, HSE06 missed the measured gap, mostly an edge of absorption, by 0.7 eV on average, and was usually too wide.", "The remaining notes are on the crystal's structure and ground state.", "r²SCAN binds monovalent Cu in oxides too weakly against divalent Cu and the metal, by about 0.1 eV for each Cu atom in our test against measurement. So it makes Cu₂O unstable against CuO and Cu, though the real one is stable.", "r²SCAN+U can choose the wrong magnetic order, or give one to a crystal that really has none."], "caution": "Some of these results are doubtful; see the notes after them.", "structure": {"cell": {"a": 6.077, "c": 8.196}, "sites": [["Cu", "2a", 0, 0, 0], ["Cd", "2c", 0, 0.5, 0.25], ["Cr", "8i", 0.2515, 0, 0.3745], ["O", "8i", 0.2075, 0, 0.6119], ["O", "8i", 0.2823, 0, 0.1268]], "relaxed_in": "r²SCAN+U (U = 1 eV on Cr)", "starting_structure": "a calculated one from the Alexandria database"}, "values": {"refractive_index_at_long_wavelengths": 2.27, "electronic_permittivity": 5.14, "refractive_index_at_589_nm": 2.63, "refractive_index_at_589_nm_by_polarisation": {"across c": 2.77, "along c": 2.33}, "birefringence_at_long_wavelengths": 0.167, "birefringence_at_589_nm": 0.442, "abbe_number": null, "onset_of_direct_absorption_at_1_per_μm_eV": 2.29, "onset_above_band_gap_eV": 0.08, "onset_of_direct_absorption_at_10_per_μm_eV": 2.34, "direct_absorption_at_589_nm_per_μm": 0, "efficiency_of_an_ideal_solar_cell_0.5_μm_thick_by_direct_absorption_percent": 15.7}, "ground_state": {"method": "r²SCAN+U", "program": "dft", "energy_above_hull_meV_per_atom": 22, "magnetic_order": "antiferromagnetic"}, "notes_on_the_results": {"notes": ["Every transition is moved up by 1.72 eV, which makes the least direct gap 2.29 eV, as in HSE06. The band gap in HSE06 is 2.21 eV, and without phonons nothing is absorbed between the two.", "The transition across r²SCAN+U's least direct gap is forbidden or nearly so: its Kane energy 2|p|²/m is under 0.01 eV. No transition at that point up to 3.0 eV higher has a mean Kane energy of 1 eV. But absorption is strong just above that gap, so the transition across the least direct gap doesn't describe the edge.", "The polarisations' onsets lie close together: their spread, from where one reaches 1 per μm to where all do, is 0.05 eV.", "Up to 9 eV, the mean ε₂, smoothed by 0.1 eV, has peaks of 5.4 at 2.6 eV, 0.61 at 3.5 eV, 0.64 at 4.0 eV and 6.7 at 8.1 eV.", "The mean index rises by 0.3818 from 656 to 486 nm, for an Abbe number of 4.3, which doesn't count, since the crystal absorbs at or near those wavelengths.", "Sunlight (AM1.5G) offers 10.5 mA/cm² above the band gap of 2.21 eV, of which a film 500 nm thick on a mirror, with no reflection at its front, absorbs 8.9 by direct transitions. With only the radiative loss of a perfect absorber with that gap, a film's efficiency would be 15.7%. That is as uncertain as the absorption near the edge.", "The shift exceeds the gap that it corrects, so the strength of the absorption near the edge is uncertain. Where that absorption is strong, the index is uncertain too, even at long wavelengths. In a magnet one shift for all transitions is crude, and those within an ion's own shell, which colour many such crystals, are missing.", "The remaining notes are on the crystal's structure and ground state.", "The crystal's relaxation began in space group F-43m with 14 atoms in the primitive cell, and didn't keep that symmetry.", "The crystal has moments on Cu, which has no U, and in our tests on such compounds the gap in r²SCAN+U was typically a third of HSE06's."]}, "run_times": {"this_property": ["HSE06 single point with band energies (28 atoms, 32 k-points, bands at 2 k-points, spin-polarised): 2.2 min on 16 vCPUs (Intel Xeon).", "r²SCAN+U single point with independent-particle optics (28 atoms, 216 k-points, 255 bands, k·p interpolation between the k-points, spin-polarised): 2.8 min on 16 vCPUs (Intel Xeon).", "r²SCAN+U single point with independent-particle optics (28 atoms, 216 k-points, 1 k-point for the optics, 75 empty bands, spin-polarised): 2.4 min on 16 vCPUs (Intel Xeon).", "Together these used 2.0 vCPU-hours."]}}